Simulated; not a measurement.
{"formula": "Sr3B6O11F2", "space_group": "P2_1", "property": "point defect", "of": {"defect": "interstitial O"}, "method": {"name": "HSE06 supercell at one k-point, with the atoms held where r²SCAN left them after a search in PBEsol, and corrected for its size", "program": "VASP 6.6.1, with our DFT code for the band gap and the permittivities, and pydefect 0.10.1 for the correction"}, "notes": ["Charges from +2 to −2 were calculated, in a supercell of 88 atoms whose images lie 10.2 Å apart. There, at one mean-value k-point, away from Γ, VASP relaxed 23 defect structures with PBEsol, and then, with r²SCAN, the best at each charge that the defect held. A relaxation stops, often at its first step in the second functional, once it is predicted to gain under 4 meV more in the first or 8 meV in the second, and that gain is counted. One that runs out of steps may have up to 50 meV left. The size correction (after Kumagai and Oba) uses a static permittivity of 7.3 to 8.6 by axis.", "Each charge's spin was chosen at a k-point that splits degenerate levels, and in PBEsol unless another came close there, so a higher one may be the true one. Only its likeliest places were calculated, so a lower one may have been missed. Only the nearest neighbours are listed, so longer bonds may be left out.", "The remaining notes are on the crystal's structure and ground state.", "The gap in r²SCAN is typically 20 to 30% too narrow, by our tests."], "caution": "Some of these results are doubtful; see the notes after them.", "structure": {"cell": {"a": 6.386, "b": 8.251, "c": 9.391, "beta": 101.55}, "sites": [["Sr", "2a", 0.0192, 0, 0.2369], ["Sr", "2a", 0.4354, 0.6391, 0.4683], ["Sr", "2a", 0.4536, 0.1555, 0.9474], ["B", "2a", 0.0094, 0.3154, 0.4439], ["B", "2a", 0.0698, 0.6382, 0.1436], ["B", "2a", 0.1044, 0.8607, 0.9369], ["B", "2a", 0.1078, 0.0988, 0.6272], ["B", "2a", 0.27, 0.3782, 0.2101], ["B", "2a", 0.3289, 0.8543, 0.7334], ["O", "2a", 0.0135, 0.1935, 0.7277], ["O", "2a", 0.0518, 0.4772, 0.4487], ["O", "2a", 0.0779, 0.0367, 0.9571], ["O", "2a", 0.0881, 0.292, 0.1628], ["O", "2a", 0.136, 0.7843, 0.079], ["O", "2a", 0.1622, 0.2111, 0.5148], ["O", "2a", 0.1809, 0.7518, 0.6281], ["O", "2a", 0.2726, 0.5435, 0.2003], ["O", "2a", 0.2959, 0.8265, 0.8785], ["O", "2a", 0.3075, 0.0237, 0.692], ["O", "2a", 0.4518, 0.295, 0.2727], ["F", "2a", 0.3357, 0.4404, 0.9021], ["F", "2a", 0.3722, 0.9209, 0.3884]], "relaxed_in": "r²SCAN", "starting_structure": "a measured one from the Crystallography Open Database"}, "values": {"host_band_gap_eV": 7.24, "stable_charges": [1, 0, -1, -2], "transition_levels": [{"charges": "+1/0", "above_valence_band_eV": 1.2, "below_conduction_band_eV": 6.04}, {"charges": "0/-1", "above_valence_band_eV": 2.36, "below_conduction_band_eV": 4.88}, {"charges": "-1/-2", "above_valence_band_eV": 2.72, "below_conduction_band_eV": 4.53}]}, "ground_state": {"method": "r²SCAN", "program": "our DFT code", "energy_above_hull_meV_per_atom": 0, "magnetic_order": "none"}, "notes_on_the_results": {"notes": ["VASP then ran HSE06 on five of the defect's structures and on the perfect cell, with the atoms held. Those are the states that were stable in r²SCAN or might become so, and the hybrid hasn't tested any other charge. The valence-band top is the perfect cell's highest level, moved by r²SCAN's step from its k-point to the true top, and the gap of 7.2 eV is HSE06's by our DFT code.", "As the Fermi level rises through the gap, the defect's charge goes from +1 to 0, then −1, then −2. (+1/0) lies 1.20 eV above the valence-band top and 6.04 eV below the conduction-band bottom. (0/−1) lies 2.36 eV above the valence-band top and 4.88 eV below the conduction-band bottom. (−1/−2) lies 2.72 eV above the valence-band top and 4.53 eV below the conduction-band bottom.", "Counting from the valence-band top, the study from r²SCAN's energies, in the same gap, has (+2/+1) at 0.08 eV; (+1/0) at 1.27 eV; (0/−1) at 2.21 eV; (−1/−2) at 2.79 eV.", "At a charge of −2, it has 1 B at 1.42 Å, and one F atom has moved 1.4 Å away from it. At a charge of −1, with one unpaired electron and 69% of the atoms' spin on one O, it has 1 B at 1.45 Å, and one F atom has moved 1.0 Å away from it. At a charge of 0, it has 1 O at 1.48 Å. At a charge of +1, with one unpaired electron and 65% of the atoms' spin on one O, it has 1 O at 1.36 Å.", "At a charge of +2, HSE06 leaves a force of 1.3 eV/Å, net of any in the perfect cell, on an atom of a localised state that misses being stable by 0.06 eV, so that state might gain up to some tenths of an eV by relaxing.", "HSE06 often makes so wide a gap too narrow, by a few tenths of an eV or, in the widest, by over 2 eV, so levels may lie further from one edge or both than is given, and one just inside the true gap may be missed."], "on_the_method": {"known_error": "This sort of defect wasn't checked systematically, but donors' levels deeper than 0.1 eV were 0.3 eV from measured ones on average, and anion vacancies' 0.5 eV."}}, "run_times": {"this_property": ["Our DFT code, r²SCAN single point (44 atoms, 24 k-points): 37 s on 4 vCPUs (Intel Xeon 6975P-C).", "Our DFT code, HSE06 single point (44 atoms, 12 k-points): 64 s on 16 vCPUs (AMD EPYC).", "Our DFT code, r²SCAN single point with band energies (44 atoms, 36 k-points, bands at 4 k-points): 10 s on 16 vCPUs (AMD EPYC).", "Our DFT code, r²SCAN DFPT Γ-point phonons, permittivity and Born charges with their ground state (44 atoms, 24 k-points, further k-points of its own for the field's response): 3.6 min on 16 vCPUs (AMD EPYC).", "pydefect, finite-size charge corrections, 23 runs: 2 to 3 s each on 4 vCPUs, summing to 47 s.", "Its runs, timed or not, include those on the perfect crystal, and the semilocal search for the defect's structures."]}}